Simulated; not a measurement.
{"formula": "CaPd2In5", "space_group": "Immm", "property": "electric field gradients and quadrupole couplings", "method": {"name": "r²SCAN", "program": "our DFT code", "known_error": "In our tests on 74 crystals, 83 quadrupole couplings of various elements lay typically 10% from the measured ones, and within 25% four times in five, though small ones can be far off."}, "notes": ["The gradients are for atoms at rest. Vzz is the tensor's principal value of largest size. A coupling is the size of eQVzz/h, for the isotope's tabulated quadrupole moment Q (Stone, IAEA, INDC(NDS)-0833, 2021). A site's number counts its element's sites in the structure's order.", "Spin–orbit coupling is left out, which can move the gradients at and beside In. In our tests it moved some heavy elements' by next to nothing, and Bi's in Bi₂Se₃ by over half.", "The gradient at Pd is what is left of large parts that cancel. In our repeats of gradients over 0.3 × 10²¹ V/m² that passed our other checks, our DFT code's and VASP's sizes differed by over a quarter at 3 of 36 sites of Pd and 12 of 55 of Pt."], "caution": "Some of these results are doubtful; see the notes after them.", "structure": {"cell": {"a": 4.247, "b": 8.114, "c": 10.645}, "sites": [["Ca", "2a", 0, 0, 0], ["Pd", "4j", 0.5, 0, 0.2511], ["In", "2d", 0.5, 0, 0.5], ["In", "8l", 0, 0.1966, 0.3495]], "relaxed_in": "r²SCAN", "starting_structure": "a guess, made by putting other elements into a known structure and scaling its cell"}, "values": {"sites": {"Ca": {"Vzz_1e21_V_per_m2": 2.53, "asymmetry": 0.2, "isotope": "43Ca", "quadrupole_coupling_size_MHz": 2.49, "highest_NQR_line_MHz": 0.532}, "Pd": {"Vzz_1e21_V_per_m2": 1.91, "asymmetry": 0.47, "isotope": "105Pd", "quadrupole_coupling_size_MHz": 30.4, "highest_NQR_line_MHz": 8.77}, "In1": {"Vzz_1e21_V_per_m2": -16.7, "asymmetry": 0.29, "Vzz_axis": "along c (towards a neighbouring Pd)", "isotope": "115In", "quadrupole_coupling_size_MHz": 311, "highest_NQR_line_MHz": 51.6}, "In2": {"Vzz_1e21_V_per_m2": -7.99, "asymmetry": 0.36, "Vzz_axis": "at 19° to its shortest bond (to Pd)", "isotope": "115In", "quadrupole_coupling_size_MHz": 149, "highest_NQR_line_MHz": 24.6}}}, "ground_state": {"method": "r²SCAN", "program": "our DFT code", "energy_above_hull_meV_per_atom": 66, "magnetic_order": "none"}, "notes_on_the_results": {"notes": ["By Löwdin's projections, In1's p orbital along the axis of Vzz holds 0.80 electrons, and the two across it 0.64 each on average; In2's p orbital along the axis of Vzz holds 0.77 electrons, and the two across it 0.68 each on average. These counts move charge from anions to cations, so they compare only between sites with like neighbours, and to about 0.03 electron. In our tests an imbalance of under 0.2 electron followed the gradient poorly.", "At Ca and Pd, a coarser mesh of k-points may change the gradient by up to a quarter, or by 0.04 × 10²¹ V/m² where it is small."]}, "run_times": {"this_property": ["Our DFT code, r²SCAN single point with electric field gradients, 2 runs (8 atoms): 12 s (1,080 k-points) and 15 s (2,160 k-points) on 16 vCPUs (AMD EPYC).", "Our DFT code, r²SCAN single point (8 atoms, 540 k-points): 32 s on 4 vCPUs (Intel Xeon).", "Together these used 9.3 vCPU-minutes."]}}